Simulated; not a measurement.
{"formula": "BaCuRuO5", "space_group": "P-1", "property": "relaxed structure and formation energy", "method": {"name": "r²SCAN", "program": "dft", "known_error": "On oxides and halides in our tests, it missed measured formation enthalpies by 0.07 eV per atom and volumes by 1% on average. Its competing phases and elements may have used any of our builds. Put on one zero, their energies agreed within 0.13 meV per atom in nine of ten, but about one magnetic run in fifty ended in another state."}, "notes": ["A learned potential took the relaxation's first steps, and DFT finished it. No distortion of lower symmetry was looked for, except any that an order of spins or orbitals brings, so the crystal may be unstable against one.", "The hull is built from a list of measured and predicted phases of these elements, in the same method. Most of those were relaxed by a learned potential and then loosely by DFT, which in a few left the potential's cell as it was.", "In our tests the cohesive energies of 22 transition metals missed by 0.4 eV per atom on average, and a compound carries its elements' errors in proportion.", "A label such as Ru1 counts that element's sites, in the structure's order.", "The formation energy is relative to bcc Ba, fcc Cu, hcp Ru and O₂ molecules.", "Our list of phases has no other structure of this formula, so none was compared.", "r²SCAN binds monovalent Cu in oxides too weakly against divalent Cu and the metal, by about 0.1 eV for each Cu atom in our test against measurement. So it makes Cu₂O unstable against CuO and Cu, though the real one is stable.", "Without a U, r²SCAN can turn an insulating oxide or halide with moments into a metal.", "The calculation leaves out spin–orbit coupling, which is strong on Ru, and can change or remove the moments, and with them the order and any gap.", "r²SCAN can give a metal moments that are too large, or that the real one lacks, and can choose the wrong order."], "caution": "Some of these results are doubtful; see the notes after them.", "structure": {"cell": {"a": 5.598, "b": 5.964, "c": 7.275, "alpha": 110.93, "beta": 97.42, "gamma": 108.38}, "sites": [["Ba", "2i", 0.3599, 0.6921, 0.1797], ["Cu", "2i", 0.2852, 0.6562, 0.6717], ["Ru", "1a", 0, 0, 0], ["Ru", "1b", 0, 0, 0.5], ["O", "2i", 0.0378, 0.1503, 0.7969], ["O", "2i", 0.0654, 0.7047, 0.8458], ["O", "2i", 0.2593, 0.8673, 0.5443], ["O", "2i", 0.2628, 0.3159, 0.5509], ["O", "2i", 0.3631, 0.1903, 0.119]], "relaxed_in": "r²SCAN", "before_relaxation": {"source": "a calculated one from the Alexandria database", "space_group": "C2/c", "cell": {"a": 6.885, "b": 9.562, "c": 7.394, "beta": 111.49}, "sites": [["Ba", "4e", 0, 0.3365, 0.25], ["Cu", "4e", 0, 0.6912, 0.25], ["Ru", "4a", 0, 0, 0], ["O", "4e", 0, 0.0548, 0.25], ["O", "8f", 0.0906, 0.1864, 0.5935], ["O", "8f", 0.2126, 0.4366, 0.9218]]}}, "values": {"formation_energy_eV_per_atom": -1.471, "energy_above_hull_meV_per_atom": 98, "cohesive_energy_eV_per_atom": 4.78, "band_gap_eV": 0.0, "states_at_fermi_level_per_eV_per_atom": 0.12, "unenhanced_sommerfeld_coefficient_mJ_per_K2_per_mol_of_atoms": 0.27, "density_g_per_cm3": 6.12, "volume_Å3_per_atom": 12.94, "magnetic_order": "ferrimagnetic", "kind_of_order_is_decided_in_this_method": true, "net_moment_μB_per_formula_unit": 1.0, "dimensions_of_bonding": 3, "is_polar": false, "nearest_neighbours_Å": {"Cu–O": 1.84, "Ru–O": 1.86, "Ba–O": 2.66}, "neighbours": {"Ba": "11 O at 2.66 to 3.17 Å", "Cu": "4 O at 1.84 to 2.03 Å [CuO₄ tetrahedron, uneven bonds, angles 98 to 127°]", "Ru1 and Ru2": "6 O at 1.86 to 1.98 Å [RuO₆ octahedron, angles 85 to 95°]", "O1": "2 Ru at 1.97 and 1.98 Å (134° apart) and 3 Ba (1 at 2.68 and 2 at 3.17 Å)", "O2 and O3": "1 Cu at 1.84 to 1.89 Å, 1 Ru at 1.90 Å (Cu–O–Ru 132 to 133°) and 2 Ba at 2.66 to 2.79 Å", "O4": "1 Cu at 1.86 Å, 1 Ru at 1.86 Å (Cu–O–Ru 131°) and 1 Ba at 2.71 Å", "O5": "1 Ru at 1.89 Å, 1 Cu at 2.03 Å (Ru–O–Cu 158°) and 3 Ba (1 at 2.87, 1 at 2.98 and 1 at 3.15 Å)"}, "shortest_distances_of_other_pairs_Å": {"Cu–Cu": 3.28, "Cu–Ru": 3.39, "Ba–Cu": 3.43, "Ba–Ru": 3.5, "Ru–Ru": 3.64, "Ba–Ba": 3.69}, "lowest_mixture_of_other_formulas": [{"formula": "BaRu2O6", "space_group": "P-31m", "share_of_atoms": 0.562, "formation_energy_eV_per_atom": -1.666, "structure_is_by_analogy": true}, {"formula": "BaCu2O4", "space_group": "Cmmm", "share_of_atoms": 0.438, "formation_energy_eV_per_atom": -1.446, "structure_is_from": "our own calculations"}], "energy_above_that_mixture_meV_per_atom": 98}, "notes_on_the_results": {"notes": ["The states at the Fermi level are averaged over about 0.1 eV. Its bands overlap so little that this average may be what gives it most of them, so they and the Sommerfeld coefficient are only rough.", "The crystal's relaxation began in space group C2/c with 16 atoms in the primitive cell, and didn't keep that symmetry.", "Through its 11 O, Ba shares faces with 2 Ba and 3 Ru, edges with 2 Ba, 3 Cu and 2 Ru, and corners with 4 Ba, 2 Cu and 1 Ru. Through its 4 O, Cu shares edges with 3 Ba, and corners with 2 Ba and 4 Ru. Through its 6 O, Ru1 shares faces with 4 Ba, edges with 2 Ba, and corners with 4 Cu and 2 Ru (Ru–O–Ru 134°). Through its 6 O, Ru2 shares faces with 2 Ba, edges with 2 Ba, and corners with 2 Ba, 4 Cu and 2 Ru (Ru–O–Ru 134°).", "Any gap is under 0.05 eV, as the valence and conduction bands touch or nearly do. They are at most 0.01 eV apart."]}, "run_times": {"relaxation_and_ground_state": ["The learned potential PET-MAD, first guess at the structure, which DFT may not use (16 atoms): 11 s on 4 vCPUs (Intel Xeon).", "r²SCAN single point (16 atoms, 48 k-points, spin-polarised): 42 s on 4 vCPUs (AMD EPYC).", "r²SCAN relaxation, 8 runs (spin-polarised): from 15 s (16 atoms, 175 k-points, 2 steps) to 5.1 min (32 atoms, 105 k-points, 10 steps) on 16 vCPUs, summing to 15 min.", "r²SCAN single point (16 atoms, 144 k-points, light settings): 21 s on 4 vCPUs (AMD EPYC).", "r²SCAN single point, 23 runs (spin-polarised): from 11 s (16 atoms, 144 k-points, light settings) to 2.7 min (32 atoms, 240 k-points) on 16 vCPUs (AMD EPYC), summing to 16 min.", "r²SCAN single point with band energies, 4 runs (16 atoms, 486 k-points, spin-polarised): from 56 s (bands at 75 k-points) to 98 s (bands at 564 k-points) on 16 vCPUs (AMD EPYC), summing to 4.5 min.", "Together these used 9.6 vCPU-hours."]}}